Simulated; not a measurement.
{"material": "amorphous AlNbO₄ on InAs", "family": "amorphous insulators on silicon, germanium and other cubic channels", "design": {"channel": "InAs", "host": "Al", "guest": "Nb", "share": 0.5, "nitrogen": 0}, "what": "band alignment of amorphous AlNbO₄ and InAs(001), as the mean of 10 stacks", "method": "A stack is periodic, with two abrupt interfaces on InAs(001), and has no native oxide, interlayer or hydrogen. No fixed charge is added. Both of the channel's faces end in In. The insulator has just enough extra anions to take the electrons of the faces' cut bonds. The insulator was melted and quenched between the faces by the learned potential PET-MAD, with every mass set to 25 u, under restraints that keep the channel whole, its back bonds free of anions, the anions apart and the film unpolarised. Then r²SCAN relaxed it for up to about eight steps at one k-point, with the channel's inner planes held, and lined up the two sides by the potentials at their atoms. The insulator's edges are medians over 6 cells of the glass alone, which PET-MAD quenched and r²SCAN relaxed. They are from PBE0 with 1/ε∞ of exact exchange, in one snapshot of PET-MAD's zero-point and 300 K vibrations. The channel's edges are HSE06's at r²SCAN's lattice, with the valence edge raised as spin–orbit coupling raises r²SCAN's. The code is our DFT code, but for the channel's lattice and spin–orbit shift and the glass's ε∞, which are VASP's. VASP is version 6.6.1, in our patched build r9 for the channel, and our patched build r10 for the permittivity. Stacks and cells of the glass are tested by their structures, with limits of our own, and those that fail are left out of the means. A stack fails if no chain of bonds leads through its insulator, if it holds a molecule of N₂, or if it partly crystallised. A cell of the glass fails for either of the last two reasons, and also counts as partly crystallised if neighbouring cations' bond-order vectors q₆ overlap by over 0.5 on average. One with a bond between two anions is also run in r²SCAN on 2×2×2 k-points, and fails unless it has a gap of at least 0.5 eV there. Any that fail several tests are counted under only one. The method's own check against measurements was made without these tests. In 3 of the 6 cells of the glass that count, the conduction edge passes over a different number of empty levels in the snapshot than at rest, so its shift with the vibrations is partly a change of level. PET-MAD gives forces in two ways, as the gradient of its energy and by a quicker direct prediction, which needn't agree with it. The glass alone was quenched with the gradient. The stacks, and the glasses in the method's own check against measurements, were quenched with the direct forces. On average, the middles of the stacks' films are 83% as dense as the glass. The optical permittivity is from r²SCAN in VASP.", "check_against_measurements": {"summary": "This method failed its check, against internal photoemission from one group on 12 channels and photoemission from seven groups on silicon. Between channels, a change in the insulator's conduction edge over the channel's valence edge was 0.68 eV off (root mean square), where 0.5 was allowed and predicting no change gives 0.70. A change of insulator was 0.69 eV off for electrons, against 0.64, and 0.87 for holes, against 0.92. Without silica, both were about twice as far off as predicting no change. Against internal photoemission, the conduction edges of insulators other than silica lay 0.5 eV too low on silicon, on average, and 0.5 eV too high on germanium. Barriers for holes were 0.7 eV too high on average, and Al₂O₃'s and HfO₂'s on silicon 0.9 to 2.3 eV too high. Nine of the alloy channels weren't compared, SiGe among them. The channel's gap, which the barrier for electrons subtracts, is unchecked, as are the density, the permittivity and the bonds.", "properties": {}}, "caveats": ["The potential feels no long-range field, and it sets where the ions near the interface end up, and so the interface's dipole. Melting eight pairs again in r²SCAN moved their mean barriers by up to 0.7 eV, and the standard errors leave that out.", "A stack has a gap if r²SCAN gives it over 0.3 eV at its one k-point. The others are averaged in, and the mean is unsound if they are the majority.", "By our own rule, a cell is partly crystallised if its cations' strongest Bragg peak is over half a perfect crystal's. Glassy ones have 0.15 to 0.4 of it, and some lie between.", "The hybrid's gaps of these glasses can miss those of real films by about 2 eV either way. Silica's is 9.9 eV against a measured 8.9 (Afanas'ev and Stesmans, 2000)."], "against_photoemission": "This very pair wasn't compared. In the check's Al₂O₃ on InAs, the insulator's conduction edge over the channel's valence edge is 0.26 eV above one group's measured value, and the barrier for holes is 0.80 eV above what follows from that group's gap of the insulator. This design may miss by another amount.", "percent_of_stacks_with_a_gap": 100.0, "channel_gap_ev": 0.236, "values": {"electron_barrier_ev": 2.702, "hole_barrier_ev": 2.942, "insulator_gap_ev": 5.88, "density_g_cm3": 3.511, "optical_permittivity": 3.348}, "standard_errors_of_sampling": {"electron_barrier_ev": 0.12, "hole_barrier_ev": 0.118, "insulator_gap_ev": 0.076, "density_g_cm3": 0.07, "optical_permittivity": 0.053}, "standard_deviation_between_stacks_ev": 0.334, "with_the_glass_edges_from": {"r2scan": {"electron_barrier_ev": 1.931, "hole_barrier_ev": 1.639}, "hse06": {"electron_barrier_ev": 2.282, "hole_barrier_ev": 2.396}, "dielectric_dependent_pbe0_at_rest": {"electron_barrier_ev": 2.804, "hole_barrier_ev": 3.081}}, "tests_of_the_structures": {"stacks": {"calculated": 10, "passed": 10}, "cells_of_the_glass": {"calculated": 6, "passed": 6}}, "definitions": "The barrier for holes is the channel's valence edge less the insulator's, and that for electrons is the insulator's conduction edge less the channel's. By our own rule, the glass's valence edge passes over one filled level for every 20 anions, which in oxides usually puts it 0.2 to 0.7 eV under the highest, and with nitrogen can put it further. Its conduction edge passes over up to as many empty levels that are spread over fewer than ten atoms.", "run_times": ["r²SCAN and HSE06 on the channel's crystal in our DFT code (8 atoms): 52 s on 16 vCPUs (AMD EPYC).", "melt and quench of the insulator on the channel with PET-MAD, 10 runs (262 atoms): 832 to 2,066 s each on 16 vCPUs (AMD EPYC).", "r²SCAN relaxation of the stack in our DFT code, 10 runs (262 atoms): 267 to 650 s each on 16 vCPUs (AMD EPYC, Intel Xeon).", "melt, quench and vibrations of the glass with PET-MAD, on its energy's gradient, 6 runs (108 atoms): 4,153 to 4,322 s each on 4 vCPUs (AMD EPYC).", "r²SCAN relaxation of the glass in our DFT code, 6 runs (108 atoms): 162 to 330 s each on 16 vCPUs (AMD EPYC, Intel Xeon).", "levels of the glass in our DFT code, once with HSE06 and twice with dielectric-dependent PBE0, 6 runs (108 atoms): 221 to 320 s each on 16 vCPUs (AMD EPYC, Intel Xeon)."]}